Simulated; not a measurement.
{"formula": "Eu2PBr", "space_group": "R-3m", "property": "plasma frequency and Fermi velocity", "method": {"name": "r²SCAN+rVV10", "program": "The DFT code and BoltzTraP2 26.3.1", "known_error": "In our tests on 28 metals, its plasma frequencies missed the measured ones by 13% in the median and were mostly too high, most of all in the magnets Fe and FeSn, at 1.7 and 2.6 times the measured."}, "notes": ["BoltzTraP2 interpolated the bands from 512 irreducible k-points. The sums over the Fermi surface are at 300 K, without spin–orbit coupling. The plasma frequency is Drude's, unscreened. All electrons are taken to have one mean free path λ, which isn't calculated. Correlations that make electrons heavier are left out.", "These are the figures of the magnetic order that is given, and can change much with that order.", "The remaining notes are on the crystal's structure and ground state.", "r²SCAN can make the volume of a compound of divalent Eu 5% too small."], "caution": "Some of these results are doubtful; see the notes after them.", "structure": {"cell": {"a": 4.286, "c": 21.364}, "sites": [["Eu", "6c", 0, 0, 0.2614], ["P", "3a", 0, 0, 0], ["Br", "3b", 0, 0, 0.5]], "relaxed_in": "r²SCAN+rVV10", "starting_structure": "a measured one from the Crystallography Open Database"}, "values": {"plasma_frequency_eV": 0.9, "rms_fermi_velocity_1e5_m_per_s": 1.58, "resistivity_times_mean_free_path_1e-16_ohm_m2": 119, "lowest_plasma_frequency_eV": 0.76, "highest_plasma_frequency_eV": 0.97, "resistivity_times_mean_free_path_along_best_axis_1e-16_ohm_m2": 103, "resistivity_times_mean_free_path_along_worst_axis_1e-16_ohm_m2": 173, "spin_polarisation_of_current_percent": 98}, "ground_state": {"method": "r²SCAN+rVV10", "program": "dft", "energy_above_hull_meV_per_atom": 0, "magnetic_order": "ferromagnetic"}, "notes_on_the_results": {"notes": ["The plasma frequency is 0.97 eV in the ab plane and 0.76 along c, with a root mean square of 0.90.", "The resistivity times λ is 103 × 10⁻¹⁶ Ω m² in the ab plane and 173 along c, with a harmonic mean of 119.", "The mean plasma frequency is 0.90 eV for the majority spin and 0.09 eV for the minority spin, which add in squares. In these sums the two spins have 0.35 and 0.00 states per eV and atom. With one relaxation time, the current's spin polarisation is 98%, in favour of the majority spin.", "r²SCAN+rVV10 puts europium's filled 4f states too high, so the real crystal may be a semiconductor, with no Fermi surface.", "The remaining notes are on the crystal's structure and ground state.", "Its volume ends 7% smaller than in the measured structure from which it began, which is beyond the usual error.", "r²SCAN puts europium's filled 4f states too high, which often closes a gap, and then makes its magnetic order unreliable. In that functional the crystal's electrons nearly fill whole bands, so the real one may well be a semiconductor.", "r²SCAN+rVV10 can choose the wrong magnetic order in a metal."]}, "run_times": {"this_property": ["r²SCAN+rVV10 single point with band energies, 5 runs (4 atoms, 2,048 k-points, spin-polarised): from 12 s (bands at 98 k-points) to 17 s (bands at 512 k-points) on 16 vCPUs (AMD EPYC), summing to 76 s.", "BoltzTraP2, band interpolation and Boltzmann transport, 3 runs (4 atoms, 16 bands): from 10 s (98 irreducible k-points) to 12 s (512 irreducible k-points) on 4 vCPUs (AMD EPYC), summing to 33 s.", "Together these used 22 vCPU-minutes."]}}